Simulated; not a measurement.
{"formula": "Sr2Au3As", "space_group": "Fmmm", "property": "plasma frequency and Fermi velocity", "method": {"name": "r²SCAN", "program": "The DFT code and BoltzTraP2 26.3.1", "known_error": "In our tests on 28 metals, its plasma frequencies missed the measured ones by 13% in the median and were mostly too high, most of all in the magnets Fe and FeSn, at 1.7 and 2.6 times the measured."}, "notes": ["BoltzTraP2 interpolated the bands from 823 irreducible k-points. The sums over the Fermi surface are at 300 K, without spin–orbit coupling. The plasma frequency is Drude's, unscreened. All electrons are taken to have one mean free path λ, which isn't calculated. Correlations that make electrons heavier are left out."], "values": {"plasma_frequency_eV": 3.1, "rms_fermi_velocity_1e5_m_per_s": 5.32, "resistivity_times_mean_free_path_1e-16_ohm_m2": 33.4, "lowest_plasma_frequency_eV": 0.88, "highest_plasma_frequency_eV": 3.83, "resistivity_times_mean_free_path_along_best_axis_1e-16_ohm_m2": 21.7, "resistivity_times_mean_free_path_along_worst_axis_1e-16_ohm_m2": 273}, "structure": {"cell": {"a": 8.099, "b": 9.249, "c": 16.134}, "sites": [["Sr", "8f", 0.25, 0.25, 0.25], ["Sr", "8g", 0.2383, 0, 0], ["Au", "8i", 0, 0, 0.1707], ["Au", "16m", 0, 0.242, 0.4148], ["As", "8i", 0, 0, 0.3345]], "relaxed_in": "r²SCAN", "starting_structure": "a calculated one from the Alexandria database"}, "ground_state": {"method": "r²SCAN", "program": "dft", "energy_above_hull_meV_per_atom": 36, "magnetic_order": "none"}, "notes_on_the_results": {"notes": ["The plasma frequency is 3.83 eV along c, 3.66 along b and 0.88 along a, with a root mean square of 3.10. On their own k-mesh, these sums have 0.33 states per eV and atom at the Fermi level.", "The resistivity times λ is 21.7 × 10⁻¹⁶ Ω m² along c, 25.0 along b and 273 along a, with a harmonic mean of 33.4."]}, "run_times": {"this_property": ["r²SCAN single point with band energies, 7 runs (12 atoms, 189 k-points): from 12 s (bands at 54 k-points) to 70 s (bands at 320 k-points) on 16 vCPUs (Intel Xeon), summing to 5.3 min.", "BoltzTraP2, band interpolation and Boltzmann transport, 4 runs (12 atoms, 4 bands): from 6 s (54 irreducible k-points) to 10 s (320 irreducible k-points) on 4 vCPUs (AMD EPYC), summing to 31 s.", "Together these used 87 vCPU-minutes."]}}